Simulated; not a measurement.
{"formula": "Cs2Ni3Se4", "space_group": "Fmmm", "property": "relaxed structure and formation energy", "method": {"name": "r²SCAN+rVV10", "program": "dft", "known_error": "On compounds with a large volume per atom in our tests, it missed measured formation enthalpies by 0.06 eV per atom and volumes by 1.7% on average. Its competing phases and elements may have used any of our builds. Put on one zero, their energies agreed within 0.13 meV per atom in nine of ten, but about one magnetic run in fifty ended in another state."}, "notes": ["A learned potential took the relaxation's first steps, and DFT finished it. No distortion of lower symmetry was looked for, except any that an order of spins or orbitals brings, so the crystal may be unstable against one.", "The hull is built from a list of measured and predicted phases of these elements, in the same method. Most of those were relaxed by a learned potential and then loosely by DFT, which in a few left the potential's cell as it was.", "In our tests the cohesive energies of 22 transition metals missed by 0.4 eV per atom on average, and a compound carries its elements' errors in proportion.", "A label such as Ni1 counts that element's sites, in the structure's order.", "The formation energy is relative to bcc Cs, ferromagnetic fcc Ni and trigonal Se."], "caution": "Some of these results are doubtful; see the notes after them.", "structure": {"cell": {"a": 6.156, "b": 10.51, "c": 14.463}, "sites": [["Cs", "8i", 0, 0, 0.34], ["Ni", "4a", 0, 0, 0], ["Ni", "8e", 0.25, 0.25, 0], ["Se", "16m", 0, 0.1676, 0.1046]], "relaxed_in": "r²SCAN+rVV10", "before_relaxation": {"source": "a calculated one from the Materials Project", "space_group": "Fmmm", "cell": {"a": 6.207, "b": 10.588, "c": 14.732}, "sites": [["Cs", "8i", 0, 0, 0.3412], ["Ni", "4a", 0, 0, 0], ["Ni", "8e", 0.25, 0.25, 0], ["Se", "16m", 0, 0.1674, 0.1025]]}}, "values": {"formation_energy_eV_per_atom": -0.782, "energy_above_hull_meV_per_atom": 0, "cohesive_energy_eV_per_atom": 3.79, "band_gap_eV": 0.84, "gap_is_direct": false, "least_direct_gap_eV": 1.04, "density_g_per_cm3": 5.38, "volume_Å3_per_atom": 25.99, "magnetic_order": "none", "dimensions_of_bonding": 3, "is_polar": false, "nearest_neighbours_Å": {"Ni–Se": 2.32, "Cs–Se": 3.58}, "neighbours": {"Cs": "8 Se (2 at 3.58, 4 at 3.64 and 2 at 3.83 Å) and 6 Ni (4 at 3.82 and 2 at 3.85 Å)", "Ni1": "4 Se at 2.32 Å [NiSe₄ square, angles 81 to 99°]", "Ni2": "4 Se at 2.33 Å [NiSe₄ square, angles 81 to 99°]", "Se": "3 Ni (1 at 2.32 and 2 at 2.33 Å) and 4 Cs (1 at 3.58, 2 at 3.64 and 1 at 3.83 Å)"}, "shortest_distances_of_other_pairs_Å": {"Ni–Ni": 3.05}, "lowest_mixture_of_other_formulas": [{"formula": "CsNi3Se3", "space_group": "P6_3/m", "share_of_atoms": 0.778, "formation_energy_eV_per_atom": -0.595, "structure_is_from": "Alexandria"}, {"formula": "Cs2Se2", "space_group": "Pbam", "share_of_atoms": 0.222, "formation_energy_eV_per_atom": -1.179, "structure_is_by_analogy": true}], "energy_above_that_mixture_meV_per_atom": -57}, "measured": ["Measurements find no magnetic order, down to 2 K, by magnetic susceptibility, on single crystals (Du et al., arXiv:2403.05001, 2024)."], "notes_on_the_results": {"notes": ["Through its 4 Se, each Ni shares edges with 4 Ni. That count leaves out Cs.", "Another structure of this formula, one built by analogy with a form of Rb₂Ni₃Se₄, in space group Fddd, is level with the crystal, and has nearly the same volume.", "The relaxed crystal is itself among the listed phases, one from the Materials Project, and the Materials Project or the COD lists a sample in its space group.", "No lower state came from starting with parallel spins.", "The band gap is indirect, from a point near k = (0.68, 0, 0) to a point near k = (0.4, 0, 1). The least direct gap lies at a point near k = (0.26, 0.78, 0.99). Here k is in the reciprocal axes of the conventional cell.", "At its size, the gap in r²SCAN+rVV10 is typically 20 to 40% too narrow, by our tests, and can be under half the real one."]}, "run_times": {"relaxation_and_ground_state": ["r²SCAN+rVV10 single point, 5 runs (9 atoms): from 8 s (63 k-points, light settings) to 17 s (192 k-points) on 4 vCPUs (AMD EPYC), summing to 65 s.", "r²SCAN+rVV10 relaxation (9 atoms, 84 k-points, 6 steps): 15 s on 16 vCPUs (AMD EPYC).", "r²SCAN+rVV10 single point with band energies, 2 runs (9 atoms, 5×5×5 k-mesh): 9 s (bands at 122 k-points) and 9 s (bands at 61 k-points) on 16 vCPUs (AMD EPYC).", "r²SCAN+rVV10 single point with band energies (9 atoms, 5×5×5 k-mesh, bands at 30 k-points): 12 s on 4 vCPUs (AMD EPYC).", "Together these used 14 vCPU-minutes."]}}